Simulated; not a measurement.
{"formula": "BeSnP2", "space_group": "I-42d", "property": "point defect", "of": {"defect": "Pr on Sn's site"}, "method": {"name": "r²SCAN supercell at one k-point, searched from several starting structures in PBEsol, corrected for its size, and set against HSE06's band edges, with the 4f electrons of Pr held in the core, as many as Pr³⁺ has", "program": "VASP 6.6.1, with our DFT code for the band edges and the permittivity, and pydefect 0.10.1 for the correction", "known_error": "This sort of defect wasn't checked systematically, but donors' levels deeper than 0.1 eV were 0.4 eV from measured ones on average, and anion vacancies' 0.6 eV; any level at which the 4f shell of Pr gains or loses an electron is missing, and so is any charge that needs one; formation energies were 0.5 eV off for Schottky and Frenkel pairs, nearly all in halides, and a like calculation of neutral oxygen vacancies was 0.8 eV off."}, "notes": ["Charges from +1 to −1 were calculated, in a supercell of 48 atoms whose images lie 10.1 Å apart. There, at one mean-value k-point, away from Γ, VASP relaxed nine defect structures with PBEsol, and then, with r²SCAN, the best at each charge that the defect held. A relaxation stops, often at its first step in the second functional, once it is predicted to gain under 4 meV more in the first or 8 meV in the second, and that gain is counted. One that runs out of steps may have up to 50 meV left. The size correction (after Kumagai and Oba) uses a static permittivity of 11.7 to 11.8 by axis.", "The 4f electrons of Pr are held in the core, so any band edge, level or trapping that they would bring is left out.", "This Pr has no valence electron left to give once the defect's charge is −1, so at +1 the further holes are on the host's atoms. Only the nearest neighbours are listed, so longer bonds may be left out.", "The remaining notes are on the crystal's structure and ground state.", "The gap in r²SCAN is typically 20 to 30% too narrow, by our tests."], "caution": "Some of these results are doubtful; see the notes after them.", "values": {"host_band_gap_eV": 1.64, "stable_charges": [0, -1], "further_charges_may_be_stable": true, "transition_levels": [{"charges": "0/-1", "above_valence_band_eV": 0.3, "below_conduction_band_eV": 1.34}], "formation_energy_with_fermi_level_at_valence_band_top_eV": {"0": 2.93, "-1": 3.23}, "formation_energy_with_fermi_level_in_mid_gap_eV": 2.41, "growth_for_these_energies": {"favours_the_defect": "most", "chemical_potentials_from_elements_at_0_K_eV": {"Pr": -3.04, "Sn": 0.0}, "in_equilibrium_with": ["elemental Sn", "solid BeP₂ from the Materials Project", "solid Be₃P₂ (structure by analogy)", "solid PrP from the Materials Project"]}, "unpaired_electrons_outside_4f_shells": {"0": 1, "-1": 0}, "capture_of_a_carrier": {"charge_before": 0, "captures": "electron", "zero_phonon_line_eV": 1.34, "relaxation_energy_eV": 0.31, "mean_phonon_energy_meV": 29, "huang_rhys_factor": 10.8, "classical_barrier_to_nonradiative_capture_eV": 0.85, "emission_peak_if_radiative_eV": 1.03, "emission_width_at_300_K_eV": 0.31}}, "structure": {"cell": {"a": 5.408, "c": 10.874}, "sites": [["Be", "4a", 0, 0, 0], ["Sn", "4b", 0, 0, 0.5], ["P", "8d", 0.1986, 0.25, 0.125]], "relaxed_in": "r²SCAN", "starting_structure": "a calculated one from the Materials Project"}, "ground_state": {"method": "r²SCAN", "program": "our DFT code", "energy_above_hull_meV_per_atom": 5, "magnetic_order": "none"}, "notes_on_the_results": {"notes": ["Aligned by the mean electrostatic potential, HSE06's valence-band top lies 0.28 eV below r²SCAN's, and its conduction-band bottom 0.14 eV above r²SCAN's, whose gap is 1.21 eV with the supercell's settings. These values leave out spin–orbit coupling, which narrows the ground state's gap by 0.03 eV. Unless it is said below, a deep level stays put while those edges move, so its depth changes by that edge's shift.", "At a charge of −1, it has 4 P at 2.77 Å, where Sn had 4 P at 2.52 Å. At a charge of 0, with one unpaired electron and 56% of the atoms' spin on two P and one Pr, it has 4 P at 2.76 to 2.81 Å, where Sn had 4 P at 2.52 Å, and lies 0.4 Å off the site. At a charge of +1, it has 4 P at 2.76 to 2.87 Å, where Sn had 4 P at 2.52 Å, and lies 0.7 Å off the site.", "These energies put the crystal 5 meV per atom above its competing phases of other formulas, which is within the functional's error, so it is taken as level with them, which narrows the chemical potentials' range or fixes them.", "At a charge of 0 the defect can capture an electron from the conduction-band bottom, which frees 1.34 eV. The atoms then move, by 5.0 amu^½ Å in mass-weighted distance, and give 0.31 eV to phonons, so the emission peaks at 1.03 eV. Of that relaxation, 0.03 eV is the correction for the cell's size, mostly for the ions' polarisation beyond it. The motion and its forces are only those within the cell. By the forces that set off that motion, the phonons' mean energy is 29 meV, and so the Huang–Rhys factor is 11. That makes the band 0.22 eV wide at half its height in the cold, and 0.31 eV at 300 K. The two states' parabolas cross 0.85 eV up, which is the classical barrier to capture without light. Any error in HSE06's gap passes into these energies. Stiff modes rule the phonons' mean energy, so the Huang–Rhys factor is a lower bound. This isn't the light of a transition within Pr's own d or f shells, which wasn't calculated. In our tests in GaN, this method's emission peaks were 0.15 to 0.9 eV too low.", "The energy at a charge of +1 turns on whether one of its orbitals shifts with a band edge from r²SCAN to HSE06, so neither that nor its levels are settled. Whether a charge more positive than 0 is stable isn't known, since that turns on an energy that this method can't give.", "These numbers aren't settled, and are only for information. With the Fermi level at the valence-band top, the formation energy came out at 2.85 eV at a charge of +1. Counted from the valence-band top, the runs put the level (+1/0) at 0.07 eV."]}, "run_times": {"this_property": ["Our DFT code, r²SCAN single point (8 atoms, 75 k-points): 6 s on 4 vCPUs (Intel Xeon Platinum 8488C).", "Our DFT code, HSE06 single point with band energies (8 atoms, 5×5×5 k-mesh, bands at 3 k-points): 62 s on 16 vCPUs (AMD EPYC).", "Our DFT code, r²SCAN single point with band energies (8 atoms, 147 k-points, bands at 4 k-points): 7 s on 4 vCPUs (AMD EPYC).", "Our DFT code, r²SCAN DFPT Γ-point phonons, permittivity and Born charges with their ground state (8 atoms, 147 k-points, 8×8×8 k-mesh for the density and further k-points of its own for the field's response): 29 s on 16 vCPUs (AMD EPYC).", "pydefect, finite-size charge corrections, 10 runs: 2 s each on 4 vCPUs, summing to 20 s.", "Its runs, timed or not, include those on the perfect crystal, and any on an element, but not those behind its hull of competing phases."]}}